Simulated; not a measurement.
{"formula": "Ti2TeS3", "space_group": "Pm", "property": "electric field gradients and quadrupole couplings", "method": {"name": "r²SCAN+rVV10", "program": "dft", "known_error": "In our tests on 74 crystals, 83 quadrupole couplings of various elements lay typically 10% from the measured ones, and within 25% four times in five, though small ones can be far off."}, "notes": ["The gradients are for atoms at rest. Vzz is the tensor's principal value of largest size. A coupling is the size of eQVzz/h, for the isotope's tabulated quadrupole moment Q (Stone, IAEA, INDC(NDS)-0833, 2021). A site's number counts its element's sites in the structure's order.", "Spin–orbit coupling is left out, which can move the gradients at and beside Te. In our tests it moved some heavy elements' by next to nothing, and Bi's in Bi₂Se₃ by over half."], "caution": "Some of these results are doubtful; see the notes after them.", "structure": {"cell": {"a": 6.074, "b": 3.451, "c": 6.22, "beta": 89.69}, "sites": [["Ti", "1a", 0, 0, 0], ["Ti", "1b", 0.4778, 0.5, 0.0045], ["Te", "1a", 0.6595, 0, 0.6991], ["S", "1a", 0.3215, 0, 0.2223], ["S", "1b", 0.1564, 0.5, 0.7723], ["S", "1b", 0.8163, 0.5, 0.2075]], "relaxed_in": "r²SCAN+rVV10", "starting_structure": "a calculated one from the Open Quantum Materials Database"}, "values": {"sites": {"Ti1": {"Vzz_1e21_V_per_m2": 1.69, "asymmetry": 0.8, "Vzz_axis": "at 21° to its shortest bond (to S)", "isotope": "49Ti", "quadrupole_coupling_size_MHz": 10.1, "highest_NQR_line_MHz": 2.01}, "Ti2": {"Vzz_1e21_V_per_m2": -2.05, "asymmetry": 0.52, "Vzz_axis": "at 58° to its shortest bond (to S)", "isotope": "49Ti", "quadrupole_coupling_size_MHz": 12.3, "highest_NQR_line_MHz": 2.56}, "Te": {"Vzz_1e21_V_per_m2": 25.3, "asymmetry": 0.54}, "S1": {"Vzz_1e21_V_per_m2": -0.13, "asymmetry": 0.61, "isotope": "33S", "quadrupole_coupling_size_MHz": 0.21, "highest_NQR_line_MHz": 0.111}, "S2": {"Vzz_1e21_V_per_m2": -3.06, "asymmetry": 0.66, "isotope": "33S", "quadrupole_coupling_size_MHz": 5.13, "highest_NQR_line_MHz": 2.75}, "S3": {"Vzz_1e21_V_per_m2": -0.79, "asymmetry": 0.64, "isotope": "33S", "quadrupole_coupling_size_MHz": 1.32, "highest_NQR_line_MHz": 0.704}}}, "ground_state": {"method": "r²SCAN+rVV10", "program": "dft", "energy_above_hull_meV_per_atom": 44, "magnetic_order": "none"}, "notes_on_the_results": {"notes": ["At Te, S1, S2 and S3, a coarser mesh of k-points may change the gradient by up to a quarter, or by 0.04 × 10²¹ V/m² where it is small.", "Where the asymmetry is near 1, Vzz's sign and axis say little."]}, "run_times": {"this_property": ["r²SCAN+rVV10 single point with electric field gradients, 2 runs (6 atoms): 16 s (1,400 k-points) and 33 s (3,060 k-points) on 16 vCPUs (AMD EPYC)."]}}